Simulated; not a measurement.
{"formula": "CsNdO2", "space_group": "P6_3/mmc", "property": "band gap", "method": {"name": "HSE06, without phonons or spin–orbit coupling", "program": "our DFT code"}, "notes": ["Real 4f levels can lie within the gap, and absorb light below it.", "The remaining notes are on the crystal's structure and ground state.", "Nd is calculated as trivalent, with its 4f electrons held in the core, so their moment and levels are left out. Its PAW file is pslibrary's, regenerated with an added f projector that was set by agreement with VASP."], "caution": "The crystal's structure or ground state is in some doubt; see the notes after the results.", "values": {"band_gap_eV": 4.25, "gap_type": "indirect", "valence_top_at": "Γ", "conduction_bottom_at": "M", "least_direct_gap_eV": 4.32, "least_direct_gap_at": "M"}, "structure": {"cell": {"a": 3.684, "c": 13.791}, "sites": [["Cs", "2c", "1/3", "2/3", 0.25], ["Nd", "2a", 0, 0, 0], ["O", "4f", "1/3", "2/3", 0.5855]], "relaxed_in": "r²SCAN", "starting_structure": "a measured one from the Crystallography Open Database"}, "ground_state": {"method": "r²SCAN", "program": "our DFT code", "energy_above_hull_meV_per_atom": 0, "band_gap_eV": 3.36, "magnetic_order_without_4f_moments": "none"}, "notes_on_the_results": {"notes": ["The remaining notes are on the crystal's structure and ground state.", "Only estimates put some other structures of this formula higher, so one may still be lower. They rest partly on a stored DFT result in VASP's r²SCAN, shifted by a fit to the scale of our DFT code's r²SCAN, and partly on a structure that a learned potential relaxed, and DFT didn't."], "on_the_method": {"known_error": "In our tests on crystals other than halides to which it gave 4 to 6 eV, HSE06 missed 14 measured band gaps by 0.4 eV on average, nearly always too narrow, and 28 edges of absorption by as much, either way."}}, "run_times": {"this_property": ["Our DFT code, HSE06 single point with band energies (8 atoms, 50 k-points, bands at 5 k-points): 47 s on 16 vCPUs (AMD EPYC)."]}}